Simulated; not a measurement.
{"formula": "InSn3Se6", "space_group": "P2_1/m", "property": "one free layer's structure and bands, and the energy to peel it off the crystal", "method": {"name": "r²SCAN+rVV10", "program": "dft", "known_error": "In our tests its exfoliation energies lay within the wide scatter of measurements for three crystals and 35% under the one measurement for a fourth, and of gapless layers only graphene has been compared, whose work function it put 0.3 eV too low."}, "notes": ["The layer's values leave out spin–orbit coupling.", "The layer was relaxed with about 14 Å of vacuum between its images, keeping its symmetry, and wasn't tested for distortions or unstable vibrations. Its cell is converged to about 0.3% by its stress, with any steps made between relaxations in fixed cells.", "The space group and the ground state are the bulk crystal's, as are the sizes of the errors in the later notes, though their warnings about the method hold for the layer too."], "caution": "Some of these results are doubtful; see the notes after them.", "values": {"exfoliation_energy_meV_per_Å2": 24.6, "exfoliation_energy_meV_per_atom": 59, "layer_band_gap_eV": 0.0, "layer_states_at_fermi_level_per_eV_per_atom": 0.09, "layer_work_function_eV": 4.71, "layer_magnetic_order": "none", "layer_thickness_between_outermost_nuclei_Å": 9.54, "layer_strain_when_freed_percent": {"least": -0.5, "greatest": -0.2}, "layer_spacing_in_the_crystal_Å": 11.2, "shortest_contact_between_layers_Å": 3.63}, "structure": {"free_layer": {"layer_group_in_its_standard_setting": "p2_1/m11", "cell": {"a": 3.824, "b": 12.484, "gamma": 90.0}, "columns": ["element", "x", "y", "height_Å"], "atoms": [["In", 0.25, 0.9275, -2.717], ["In", 0.75, 0.0725, 2.717], ["Sn", 0.25, 0.327, -4.39], ["Sn", 0.75, 0.6369, -3.01], ["Sn", 0.75, 0.1904, -1.076], ["Sn", 0.25, 0.8096, 1.076], ["Sn", 0.25, 0.3631, 3.01], ["Sn", 0.75, 0.673, 4.39], ["Se", 0.75, 0.4838, -4.768], ["Se", 0.75, 0.8114, -4.284], ["Se", 0.75, 0.0844, -3.357], ["Se", 0.25, 0.3371, -1.734], ["Se", 0.25, 0.6165, -1.36], ["Se", 0.75, 0.8845, -0.653], ["Se", 0.25, 0.1155, 0.653], ["Se", 0.75, 0.3835, 1.36], ["Se", 0.75, 0.6629, 1.734], ["Se", 0.25, 0.9156, 3.357], ["Se", 0.25, 0.1886, 4.284], ["Se", 0.25, 0.5162, 4.768]], "relaxed_in": "r²SCAN+rVV10"}, "bulk_crystal": {"cell": {"a": 12.553, "b": 3.832, "c": 12.713, "beta": 118.26}, "sites": [["In", "2e", 0.1877, 0.25, 0.2424], ["Sn", "2e", 0.1512, 0.25, 0.9086], ["Sn", "2e", 0.5063, 0.25, 0.7262], ["Sn", "2e", 0.8622, 0.25, 0.3895], ["Se", "2e", 0.2758, 0.25, 0.574], ["Se", "2e", 0.4415, 0.25, 0.1259], ["Se", "2e", 0.6321, 0.25, 0.6186], ["Se", "2e", 0.7318, 0.25, 0.1504], ["Se", "2e", 0.8605, 0.25, 0.9424], ["Se", "2e", 0.9456, 0.25, 0.7049]], "relaxed_in": "r²SCAN+rVV10", "starting_structure": "a calculated one from the Alexandria database"}}, "ground_state": {"method": "r²SCAN+rVV10", "program": "dft", "energy_above_hull_meV_per_atom": 99, "magnetic_order": "none"}, "notes_on_the_results": {"notes": ["The shortest contact between the crystal's layers is Sn–Se, which may be partly a chemical bond, unlike those in the van der Waals crystals of our tests."]}, "run_times": {"this_property": ["r²SCAN+rVV10 single point, 17 runs (20 atoms): from 44 s (75 k-points, cell with vacuum) to 3.1 min (450 k-points) on 16 vCPUs (Intel Xeon), summing to 30 min.", "r²SCAN+rVV10 relaxation in a fixed cell, 4 runs (20 atoms, 75 k-points, cell with vacuum): from 57 s to 2.1 min (both of those: 7 steps) on 16 vCPUs, summing to 6.0 min.", "r²SCAN+rVV10 single point with band energies (20 atoms, 75 k-points, bands at 66 k-points, cell with vacuum): 1.7 min on 16 vCPUs (Intel Xeon).", "Together these used 10 vCPU-hours."]}}